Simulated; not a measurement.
{"formula": "Hf4SnC2Bi", "space_group": "P-6m2", "property": "Mössbauer parameters", "of": {"nucleus": "119Sn"}, "method": {"name": "r²SCAN", "program": "dft", "known_error": "In our tests its isomer shifts missed 27 measured ones by 0.12 mm/s on average, and its splittings were typically a quarter off, and too large for tin(II)."}, "notes": ["The parameters are for atoms at rest. Velocities are for the γ ray of 23.87 keV. The splitting has the sign of eQVzz, for the excited level's tabulated quadrupole moment Q of −132 mb (Stone, IAEA, INDC(NDS)-0833, 2021).", "The isomer shift is against CaSnO₃ or SnO₂, from the density at the nucleus by a straight line that is fitted to the measured shifts of 27 sites. How well it ranks similar crystals hasn't been tested.", "Spin–orbit coupling is left out, which can move the gradients at and beside Hf, Sn and Bi. In our tests it moved some heavy elements' by next to nothing, and Bi's in Bi₂Se₃ by over half."], "values": {"sites": {"Sn": {"isomer_shift_mm_per_s": 2.03, "quadrupole_splitting_mm_per_s": 2.35, "Vzz_1e21_V_per_m2": -28.4, "asymmetry": 0, "Vzz_axis": "along c"}}}, "structure": {"cell": {"a": 3.385, "c": 14.308}, "sites": [["Hf", "2g", 0, 0, 0.3326], ["Hf", "2h", "1/3", "2/3", 0.1657], ["Sn", "1a", 0, 0, 0], ["C", "2i", "2/3", "1/3", 0.2499], ["Bi", "1d", "1/3", "2/3", 0.5]], "relaxed_in": "r²SCAN", "starting_structure": "a calculated one from the Open Quantum Materials Database"}, "ground_state": {"method": "r²SCAN", "program": "dft", "energy_above_hull_meV_per_atom": 38, "magnetic_order": "none"}, "notes_on_the_results": {"notes": ["By Löwdin's projections, Sn's valence shell holds 1.41 s and 2.85 p electrons, of which the p orbital along the axis of Vzz holds 1.21 electrons, and the two across it 0.82 each on average. These counts move charge from anions to cations, so they compare only between sites with like neighbours, and to about 0.03 electron. In our tests such counts followed large changes of a gradient, but not always those of about 10%. In a few test crystals an s electron was worth about +3.6 mm/s of shift, and a p electron −0.4."]}, "run_times": {"this_property": ["r²SCAN single point with electric field gradients (8 atoms, 3,456 k-points): 27 s on 16 vCPUs (AMD EPYC).", "r²SCAN single point with electric field gradients (8 atoms, 1,805 k-points): 48 s on 4 vCPUs (AMD EPYC).", "r²SCAN single point (8 atoms, 900 k-points): 38 s on 4 vCPUs (AMD EPYC).", "Together these used 13 vCPU-minutes."]}}